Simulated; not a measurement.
{"formula": "Au13Al2", "space_group": "P-1", "property": "orbital make-up of the electronic states", "method": {"name": "r²SCAN, with Löwdin's projections of the states", "program": "our DFT code", "known_error": "In our tests on 61 crystals, our DFT code and VASP agreed within 0.05 eV on a centre and 1 point on a share nine times in ten, but another choice of orbitals often changes a share by 10 to 60% of itself, and typically moves a centre by 0.1 eV, or by 0.3 for an early metal's d and 0.7 for a metal's p."}, "notes": ["Our DFT code projects the states on free atoms' orbitals, made orthogonal by Löwdin's method, and our own script averages over energy, so counts and shares are approximate.", "A shell's centre is the mean energy of the middle 80% of its filled states, over all its element's atoms, and its marks are the means around their 10% and 90% points. Its count includes its share of the bonds, so a formally empty shell has one too.", "Energies are from the Fermi level, and states are counted down to −12 eV, or −17 for Al 3p. A shell may have gaps between its marks, so its centre is a mean and needn't be a level. Weight in a distant band can pull a mark far out, and the centre too.", "Densities of states are of both spins, and are converged to about 5%, except beside narrow peaks and in dips. Those at the Fermi level are averaged over about 0.1 eV, so beside a steep edge they take in its tail.", "These states are calculated without spin–orbit coupling, which would split Au 5d."], "caution": "Some of these results are doubtful; see the notes after them.", "structure": {"cell": {"a": 5.602, "b": 6.761, "c": 7.488, "alpha": 71.63, "beta": 79.37, "gamma": 75.96}, "sites": [["Au", "1a", 0, 0, 0], ["Au", "2i", 0.0698, 0.4149, 0.7046], ["Au", "2i", 0.1799, 0.1739, 0.2396], ["Au", "2i", 0.2494, 0.5785, 0.9608], ["Au", "2i", 0.2844, 0.0058, 0.6439], ["Au", "2i", 0.4356, 0.3994, 0.3797], ["Au", "2i", 0.4773, 0.8105, 0.1341], ["Al", "2i", 0.1622, 0.7795, 0.4497]], "relaxed_in": "r²SCAN", "starting_structure": "a calculated one from the Alexandria database"}, "values": {"filled_shells": {"Au 5d": {"electrons_per_atom": 9.7, "centre_eV": -4.62, "lower_mark_eV": -6.6, "upper_mark_eV": -2.7}, "Al 3p": {"electrons_per_atom": 2.5, "centre_eV": -4.73, "lower_mark_eV": -8.0, "upper_mark_eV": -0.7}}, "states_at_the_fermi_level_per_eV_per_atom": 0.29, "mean_states_per_eV_per_atom_in_ranges_from_the_fermi_level": {"−1.5 to 0 eV": 0.3, "−0.3 to 0 eV": 0.29, "0 to 0.3 eV": 0.27, "0 to 1.5 eV": 0.26}, "shares_at_the_fermi_level_percent": {"Au 5d": 27, "Al 3p": 17, "the rest": 57}, "states_at_the_fermi_level_per_eV_per_atom_of_its_element": {"Au 5d": 0.089, "Al 3p": 0.36}}, "ground_state": {"method": "r²SCAN", "program": "our DFT code", "energy_above_hull_meV_per_atom": 24, "magnetic_order": "none"}, "notes_on_the_results": {"notes": ["Within 1.5 eV of the Fermi level the density of states, per eV and atom and averaged over about 0.1 eV, is highest (0.33) at the lower end of that range. Within 1.5 eV of the Fermi level it is lowest (0.24) at +0.55 eV.", "The rest of the states lies in shells that aren't named, such as most elements' outer s, or in no orbital, as between the atoms. At the Fermi level it is so large that the named shells are a poor description. Most metals' empty p shells aren't projected on, so their neighbours' counts and shares take in part of that weight."]}, "run_times": {"this_property": ["Our DFT code, r²SCAN single point with density of states (15 atoms, 210 k-points, 1,320-point k-mesh for the density of states): 1.7 min on 16 vCPUs (AMD EPYC)."]}}